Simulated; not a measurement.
{"formula": "Nb2NiSe4", "space_group": "C2/m", "property": "magnetic ground state among collinear orders", "method": {"name": "r²SCAN", "program": "dft", "known_error": "On metals of V to Ni other than oxides and halides in our tests, it told rightly whether a magnet has a net moment or is an antiferromagnet in 82 of 96, made strong magnets' net moments 14% too large on average, and gave moments to 13 of 22 that have no magnetic order. Its competing phases and elements may have used any of our builds. Put on one zero, their energies agreed within 0.13 meV per atom in nine of ten, but about one magnetic run in fifty ended in another state."}, "notes": ["The moments are spins alone, and a site's is that within a sphere whose radius is about 0.4 of its atom's shortest bond.", "Plain r²SCAN's moments in the antiferromagnetic metals that we tested were about right where the measured ones are large, but 1 to 2 μB too high where those are about 2 μB or less. Plain r²SCAN also gives moments, small or large, to many metals that have no magnetic order.", "Without a U, r²SCAN can turn an insulating sulfide or selenide with moments into a metal, as r²SCAN did GaV₄S₈ in our tests, though most such metals had no gap in HSE06 either."], "caution": "Some of these results are doubtful; see the notes after them.", "values": {"magnetic_order": "antiferromagnetic", "kind_of_order_is_decided_in_this_method": true, "net_moment_μB_per_formula_unit": 0.0, "site_moments_μB": {"Ni": [1.11, -1.11], "Nb": [0.06, -0.06]}, "list_of_orders": [{"order": "spins opposed in all of the Ni–Ni pairs at 3.52 Å and half at 6.31 Å", "energy_meV_per_magnetic_atom": -21}, {"order": "the ground state's order (spins opposed in all of the Ni–Ni pairs at 3.52 Å and none at 6.31 Å)", "energy_meV_per_magnetic_atom": -20}, {"order": "spins opposed in all of the Ni–Ni pairs at 3.52 Å and all at 6.31 Å", "energy_meV_per_magnetic_atom": -18.5}, {"order": "spins opposed in half of the Ni–Ni pairs at 3.52 Å and none at 6.31 Å", "energy_meV_per_magnetic_atom": -12.8}, {"order": "parallel spins", "energy_meV_per_magnetic_atom": 0}]}, "structure": {"cell": {"a": 13.549, "b": 3.533, "c": 6.336, "beta": 117.22}, "sites": [["Ni", "2a", 0, 0, 0], ["Nb", "4i", 0.255, 0, 0.315], ["Se", "4i", 0.1006, 0, 0.4436], ["Se", "4i", 0.3665, 0, 0.0263]], "relaxed_in": "r²SCAN", "starting_structure": "a calculated one from the Alexandria database"}, "ground_state": {"method": "r²SCAN", "program": "dft", "energy_above_hull_meV_per_atom": 67}, "notes_on_the_results": {"notes": ["By their coarse meshes of k-points, the list's energies can be several meV off.", "Spins are opposed in all of the Ni–Ni pairs at 3.53 Å. The spins form alternating (110) layers, 3.4 Å apart.", "This is the lowest state found from 11 collinear starts. The list's distances and energies, per Ni, are from rougher runs with fewer k-points, on the structure relaxed from parallel spins. With the two compared states relaxed and with the full k-points, this state lies 29 meV per Ni below parallel spins. The order that is lowest in the list ends 4.5 meV per Ni above this one. The list leaves out further states, from −7.6 up.", "In its magnetic order, a distortion strains the crystal by up to 0.5% and shifts atoms by up to 0.03 Å, which is averaged out in the structure that is given."]}}